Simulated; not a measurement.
{"material": "amorphous Si₀.₉Al₀.₁O₁.₄₂N₀.₃₅ on GaN", "family": "amorphous insulators on GaN and silicon carbide", "design": {"channel": "GaN", "host": "Si", "guest": "Al", "share": 0.1, "nitrogen": 0.2}, "what": "one cell of amorphous Si₀.₉Al₀.₁O₁.₄₂N₀.₃₅", "formula": "Al4N16O60Si39", "method": "Quenched from the melt with the learned potential PET-MAD, which also gave the vibrations, and relaxed with its cell in r²SCAN (our DFT code). The gap with vibrations is from one snapshot, so its difference from the gap at rest is noisy. A gap is at Γ. It passes over one filled level for every 20 anions, and up to as many empty ones that are spread over fewer than ten atoms. The optical permittivity is from r²SCAN in VASP.", "check_against_measurements": {"summary": "Barriers for holes were compared with 18 photoemission values from three groups, mostly of simple oxides on GaN. A change of insulator within one group's values was 0.63 eV off, against 1.03 eV for predicting no change, but among the metal oxides alone it was hardly better than predicting no change. Barriers for electrons failed the same check (1.6 eV off, no better than no change), and oxynitrides, the interface's own dipole and the other properties are unchecked.", "properties": {"barrier for holes": {"bar": "missed, with an error in a change of 0.63 eV, where 0.5 was allowed and predicting no change gives 1.03", "least_change_taken_as_resolved": "0.65 eV"}}, "failed": {"barrier for electrons": "an error in a change of 1.63 eV, against a bar of 0.50 and 1.60 for predicting no change"}}, "known_limit": "Against 12 measured cases on GaN and SiC, ten of this method's conduction edges were within about 0.8 eV, as often high as low. MgO's was about 3 eV too low, and that of an oxide of Al and Ti 1.5 eV too high. So a change in the barrier for electrons between insulators was no better than predicting none.", "caveats": ["By our own rule, a cell is partly crystallised if its cations' strongest Bragg peak is over half a perfect crystal's. Glassy ones have 0.15 to 0.4 of it, and some lie between.", "The hybrid's gaps of these glasses can miss those of real films by about 2 eV either way. Silica's is 9.9 eV against a measured 8.9 (Afanas'ev and Stesmans, 2000), and MgO's barriers on GaN are 2.3 eV for holes and 0.1 for electrons, against a measured 1.2 and 2.8 (Supardan and colleagues, 2019)."], "quench_ps": 13.8, "partly_crystallised": false, "density_g_cm3": 2.417, "optical_permittivity_zz": 2.494, "gap_ev": {"r2scan": 3.672, "hse06": 4.61, "dielectric_dependent_pbe0": 6.766, "dielectric_dependent_pbe0_with_vibrations": 6.512}, "cations": {"Al": {"anions_around": 4.5, "median_bond_angstrom": 1.874}, "Si": {"anions_around": 4.0, "median_bond_angstrom": 1.639}}, "largest_force_left_ev_angstrom": 0.016, "structure_from_learned_potential": {"lattice_angstrom": [[11.812, 0.0, 0.0], [0.0, 11.812, 0.0], [0.0, 0.0, 11.812]], "sites_fractional": [["Si", 0.8209, 0.3486, 0.7355], ["N", 0.2274, 0.9017, 0.5571], ["Si", 0.6488, 0.5236, 0.2189], ["O", 0.3002, 0.3841, 0.8445], ["O", 0.551, 0.4449, 0.5531], ["N", 0.2393, 0.1803, 0.9583], ["O", 0.8937, 0.6399, 0.1535], ["Si", 0.4899, 0.5582, 0.5931], ["O", 0.1225, 0.677, 0.5022], ["Al", 0.9305, 0.8973, 0.371], ["N", 0.4217, 0.3722, 0.0732], ["O", 0.1564, 0.0853, 0.3592], ["N", 0.5233, 0.187, 0.1909], ["N", 0.6673, 0.8309, 0.7104], ["Si", 0.2656, 0.1757, 0.3903], ["N", 0.9014, 0.3045, 0.045], ["O", 0.5474, 0.4177, 0.2406], ["O", 0.8209, 0.8001, 0.3092], ["O", 0.8083, 0.0182, 0.6901], ["O", 0.2375, 0.1437, 0.5274], ["O", 0.6959, 0.406, 0.4067], ["O", 0.99, 0.673, 0.7412], ["O", 0.8036, 0.6551, 0.6194], ["O", 0.4993, 0.9629, 0.9716], ["O", 0.3021, 0.5259, 0.4293], ["Si", 0.405, 0.6912, 0.9497], ["Si", 0.9055, 0.5774, 0.0295], ["O", 0.9525, 0.019, 0.2929], ["Si", 0.3982, 0.917, 0.0603], ["Si", 0.6154, 0.2886, 0.898], ["Si", 0.7657, 0.9205, 0.7777], ["O", 0.9533, 0.6441, 0.3704], ["Si", 0.5338, 0.7793, 0.7388], ["O", 0.2558, 0.3103, 0.382], ["O", 0.6676, 0.7743, 0.4792], ["O", 0.2899, 0.1887, 0.1914], ["Si", 0.2892, 0.1725, 0.6558], ["Si", 0.3593, 0.6449, 0.3962], ["O", 0.0776, 0.8778, 0.4125], ["O", 0.3999, 0.5081, 0.6838], ["O", 0.5763, 0.6575, 0.6569], ["Si", 0.6141, 0.0376, 0.9669], ["Si", 0.6498, 0.3532, 0.5222], ["O", 0.0998, 0.1009, 0.1377], ["Si", 0.3139, 0.9227, 0.6707], ["O", 0.3545, 0.0544, 0.6817], ["N", 0.7176, 0.621, 0.3085], ["N", 0.4294, 0.7692, 0.0709], ["Si", 0.4022, 0.1092, 0.2226], ["O", 0.8794, 0.8521, 0.8081], ["Al", 0.0393, 0.2211, 0.6421], ["O", 0.3856, 0.1209, 0.3636], ["O", 0.6487, 0.0433, 0.3313], ["O", 0.0117, 0.07, 0.5801], ["Al", 0.1339, 0.0137, 0.4979], ["Si", 0.1856, 0.2639, 0.8631], ["Si", 0.5057, 0.7144, 0.179], ["Si", 0.4064, 0.4178, 0.9435], ["Si", 0.1932, 0.197, 0.0892], ["Si", 0.7027, 0.1468, 0.409], ["N", 0.0961, 0.4637, 0.3766], ["O", 0.7952, 0.5052, 0.9953], ["Si", 0.7866, 0.364, 0.9948], ["Si", 0.2152, 0.841, 0.8976], ["Si", 0.9686, 0.757, 0.8497], ["O", 0.0449, 0.2882, 0.5136], ["O", 0.2854, 0.4745, 0.2231], ["O", 0.6164, 0.2228, 0.4885], ["O", 0.5043, 0.7254, 0.858], ["N", 0.1729, 0.2155, 0.7261], ["O", 0.8735, 0.9102, 0.5056], ["O", 0.894, 0.3844, 0.3688], ["N", 0.4025, 0.9784, 0.1822], ["O", 0.8714, 0.4789, 0.7455], ["N", 0.5642, 0.5944, 0.1303], ["O", 0.5842, 0.1536, 0.8986], ["O", 0.0809, 0.8146, 0.902], ["O", 0.7341, 0.3525, 0.6273], ["O", 0.4522, 0.6479, 0.4975], ["Si", 0.8741, 0.029, 0.5708], ["N", 0.6477, 0.324, 0.038], ["Si", 0.0487, 0.1095, 0.262], ["Si", 0.6956, 0.7329, 0.6069], ["Si", 0.0191, 0.338, 0.3919], ["O", 0.2828, 0.7567, 0.39], ["O", 0.4206, 0.6419, 0.2725], ["O", 0.0269, 0.239, 0.2974], ["Si", 0.1787, 0.7983, 0.4701], ["O", 0.7578, 0.44, 0.2027], ["O", 0.2345, 0.8999, 0.7773], ["O", 0.02, 0.5043, 0.0323], ["O", 0.0791, 0.3444, 0.8923], ["O", 0.9085, 0.6852, 0.9465], ["O", 0.2741, 0.9154, 0.995], ["O", 0.4299, 0.8428, 0.678], ["O", 0.1279, 0.3192, 0.1058], ["O", 0.7056, 0.97, 0.8883], ["Si", 0.9129, 0.5836, 0.6711], ["Si", 0.2344, 0.4412, 0.3426], ["O", 0.3819, 0.2767, 0.655], ["N", 0.5045, 0.3692, 0.8435], ["Si", 0.6513, 0.1213, 0.2104], ["N", 0.7415, 0.217, 0.2843], ["Si", 0.6837, 0.7569, 0.3441], ["O", 0.8083, 0.1192, 0.4913], ["Si", 0.4022, 0.3802, 0.7416], ["Si", 0.0262, 0.3635, 0.0223], ["Si", 0.7777, 0.3532, 0.3079], ["Al", 0.4229, 0.4971, 0.1723], ["N", 0.7466, 0.3246, 0.8542], ["O", 0.9771, 0.5319, 0.5623], ["O", 0.6774, 0.0555, 0.0916], ["O", 0.2835, 0.7215, 0.8958], ["Si", 0.5389, 0.3157, 0.1311], ["O", 0.5817, 0.798, 0.2631], ["O", 0.9174, 0.257, 0.7107], ["Si", 0.855, 0.6581, 0.2789], ["Si", 0.0427, 0.5762, 0.4512], ["O", 0.3971, 0.5551, 0.9625]]}, "structure_after_r2scan": {"lattice_angstrom": [[11.811, -0.154, -0.134], [-0.154, 11.714, -0.086], [-0.134, -0.086, 11.857]], "sites_fractional": [["Si", 0.8163, 0.3474, 0.7352], ["N", 0.2296, 0.9048, 0.5595], ["Si", 0.6474, 0.5207, 0.2196], ["O", 0.3, 0.3836, 0.842], ["O", 0.5463, 0.4448, 0.5441], ["N", 0.2347, 0.1785, 0.957], ["O", 0.898, 0.6377, 0.1589], ["Si", 0.4881, 0.5581, 0.5873], ["O", 0.1279, 0.6761, 0.5067], ["Al", 0.9323, 0.8954, 0.373], ["N", 0.4197, 0.3713, 0.0701], ["O", 0.1564, 0.0839, 0.3579], ["N", 0.5221, 0.1856, 0.1872], ["N", 0.6702, 0.8322, 0.7088], ["Si", 0.2665, 0.1754, 0.3916], ["N", 0.9012, 0.3038, 0.0455], ["O", 0.5459, 0.4143, 0.2411], ["O", 0.8228, 0.7982, 0.3095], ["O", 0.8155, 0.0173, 0.6922], ["O", 0.2383, 0.1433, 0.5272], ["O", 0.6998, 0.4046, 0.4109], ["O", 0.9847, 0.6772, 0.7431], ["O", 0.8011, 0.6524, 0.6153], ["O", 0.4968, 0.9636, 0.9726], ["O", 0.3056, 0.5288, 0.4285], ["Si", 0.4079, 0.6932, 0.945], ["Si", 0.9106, 0.5774, 0.0337], ["O", 0.9521, 0.0155, 0.2929], ["Si", 0.4005, 0.9163, 0.0636], ["Si", 0.6132, 0.2898, 0.896], ["Si", 0.7677, 0.9234, 0.7804], ["O", 0.9546, 0.644, 0.3749], ["Si", 0.5362, 0.7802, 0.7371], ["O", 0.2553, 0.3101, 0.3833], ["O", 0.6685, 0.7739, 0.4784], ["O", 0.29, 0.1851, 0.1888], ["Si", 0.2879, 0.1745, 0.6568], ["Si", 0.3606, 0.6501, 0.3937], ["O", 0.0783, 0.8762, 0.4148], ["O", 0.4007, 0.5104, 0.6803], ["O", 0.5769, 0.6567, 0.6555], ["Si", 0.6119, 0.0399, 0.9644], ["Si", 0.6447, 0.3514, 0.5203], ["O", 0.0967, 0.0984, 0.1365], ["Si", 0.318, 0.9267, 0.6734], ["O", 0.3583, 0.0609, 0.6837], ["N", 0.718, 0.6186, 0.3103], ["N", 0.4333, 0.769, 0.0684], ["Si", 0.4011, 0.1082, 0.2236], ["O", 0.8769, 0.854, 0.8196], ["Al", 0.0361, 0.2231, 0.6416], ["O", 0.386, 0.1244, 0.3638], ["O", 0.6431, 0.0397, 0.3273], ["O", 0.0112, 0.0711, 0.5778], ["Al", 0.134, 0.0142, 0.4987], ["Si", 0.1837, 0.2636, 0.8629], ["Si", 0.5062, 0.7141, 0.1778], ["Si", 0.4076, 0.419, 0.942], ["Si", 0.1914, 0.1946, 0.0873], ["Si", 0.6991, 0.1435, 0.408], ["N", 0.098, 0.464, 0.3789], ["O", 0.7977, 0.505, 0.9976], ["Si", 0.7872, 0.3625, 0.9959], ["Si", 0.2191, 0.8435, 0.8964], ["Si", 0.9679, 0.7592, 0.8538], ["O", 0.0458, 0.2886, 0.514], ["O", 0.2853, 0.4702, 0.2244], ["O", 0.6114, 0.2192, 0.4831], ["O", 0.5079, 0.7265, 0.8554], ["N", 0.1716, 0.2158, 0.7248], ["O", 0.8735, 0.9067, 0.5054], ["O", 0.896, 0.3839, 0.3693], ["N", 0.4064, 0.9744, 0.188], ["O", 0.8684, 0.4793, 0.7444], ["N", 0.5605, 0.591, 0.134], ["O", 0.5778, 0.1541, 0.8959], ["O", 0.0846, 0.8187, 0.8992], ["O", 0.7221, 0.3495, 0.6315], ["O", 0.4557, 0.6533, 0.495], ["Si", 0.8736, 0.027, 0.5708], ["N", 0.6458, 0.3255, 0.0361], ["Si", 0.0484, 0.1073, 0.2605], ["Si", 0.6964, 0.7332, 0.6058], ["Si", 0.0199, 0.3367, 0.3925], ["O", 0.2821, 0.7595, 0.3898], ["O", 0.4182, 0.6464, 0.2705], ["O", 0.0272, 0.2376, 0.297], ["Si", 0.1811, 0.7991, 0.4719], ["O", 0.7555, 0.4376, 0.2053], ["O", 0.2416, 0.9068, 0.7805], ["O", 0.0241, 0.5047, 0.0347], ["O", 0.0786, 0.3433, 0.8931], ["O", 0.9162, 0.6865, 0.9534], ["O", 0.2745, 0.9145, 0.0008], ["O", 0.4321, 0.8456, 0.6795], ["O", 0.129, 0.3175, 0.1056], ["O", 0.7024, 0.9751, 0.8853], ["Si", 0.91, 0.5837, 0.6698], ["Si", 0.2345, 0.4409, 0.3434], ["O", 0.3801, 0.2811, 0.6516], ["N", 0.5041, 0.3722, 0.8426], ["Si", 0.6481, 0.1196, 0.2092], ["N", 0.7405, 0.2145, 0.2865], ["Si", 0.6863, 0.7555, 0.3445], ["O", 0.8024, 0.1144, 0.4935], ["Si", 0.4014, 0.384, 0.7406], ["Si", 0.0266, 0.3621, 0.0228], ["Si", 0.7769, 0.3527, 0.3102], ["Al", 0.4215, 0.4938, 0.1741], ["N", 0.7454, 0.3229, 0.8545], ["O", 0.9769, 0.5321, 0.5643], ["O", 0.6767, 0.0582, 0.0893], ["O", 0.287, 0.7245, 0.8895], ["Si", 0.537, 0.3146, 0.1273], ["O", 0.5872, 0.7979, 0.2614], ["O", 0.9133, 0.2593, 0.7054], ["Si", 0.8558, 0.6548, 0.2822], ["Si", 0.0438, 0.5751, 0.4547], ["O", 0.3985, 0.5565, 0.9561]]}, "run_times": ["r²SCAN and HSE06 on the channel's crystal in our DFT code (4 atoms): 11 s on 16 vCPUs (Intel Xeon).", "melt, quench and vibrations of the glass with PET-MAD, 6 runs (119 atoms): 1,418 to 2,712 s each on 4 vCPUs (AMD EPYC, Intel Xeon).", "r²SCAN relaxation of the glass in our DFT code, 6 runs (119 atoms): 96 to 355 s each on 16 vCPUs (AMD EPYC, Intel Xeon).", "levels of the glass in our DFT code, once with HSE06 and twice with dielectric-dependent PBE0, 6 runs (119 atoms): 161 to 348 s each on 16 vCPUs (AMD EPYC, Intel Xeon).", "melt and quench of the insulator on the channel with PET-MAD, 10 runs (312 atoms): 857 to 2,342 s each on 16 vCPUs (AMD EPYC, Intel Xeon).", "r²SCAN relaxation of the stack in our DFT code, 10 runs (402 atoms): 394 to 1,782 s each on 16 vCPUs (AMD EPYC, Intel Xeon)."]}